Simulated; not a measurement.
{"formula": "CeCo4B", "space_group": "P6/mmm", "property": "relaxed structure and formation energy", "method": {"name": "r²SCAN", "program": "dft", "known_error": "On magnetic metals in our tests, it missed measured formation enthalpies by 0.08 eV per atom and volumes by 2% on average."}, "notes": ["A learned potential took the relaxation's first steps, and DFT finished it. No distortion of lower symmetry was looked for, except any that an order of spins or orbitals brings, so the crystal may be unstable against one.", "The hull is built from a list of measured and predicted phases of these elements, in the same method. Most of those were relaxed by a learned potential and then loosely by DFT, which in a few left the potential's cell as it was.", "In our tests the cohesive energies of 22 transition metals missed by 0.4 eV per atom on average, and a compound carries its elements' errors in proportion.", "The states at the Fermi level are averaged over about 0.1 eV.", "A label such as Ce1 counts that element's sites, in the structure's order.", "The formation energy is relative to fcc Ce, ferromagnetic fcc Co (lower in r²SCAN than its usual form) and α-rhombohedral B.", "Our list of phases has no other structure of this formula, so none was compared.", "r²SCAN leaves the 4f electron of trivalent Ce at the Fermi level, which can make an insulator a metal. A partly filled 4f shell has several states in r²SCAN, and a calculation can end in one that is up to 0.1 eV per atom above the lowest. r²SCAN puts the magnetic metals Cr, Fe and Co too low in energy beside many of their compounds, so one that has been made can seem unstable, most of all where that element is among its competing phases. In our tests, the formation energies of CoSb, Co₂P, Zr₂Co, HfCo₂, FeGe, FeSi and Cr₃Si lay about 0.1 to 0.2 eV per atom above measured ones, but those of Pt's alloys with Cr or Fe (CrPt₃, FePt, FePt₃ and Fe₃Pt) lay about as far below.", "r²SCAN can give a metal moments that are too large, or that the real one lacks, and can choose the wrong order.", "The moment on Ce is the spin alone, without the orbital moment, which opposes the spin and is usually larger."], "structure": {"cell": {"a": 5.045, "c": 6.731}, "sites": [["Ce", "1a", 0, 0, 0], ["Ce", "1b", 0, 0, 0.5], ["Co", "2c", "1/3", "2/3", 0], ["Co", "6i", 0.5, 0, 0.2895], ["B", "2d", "1/3", "2/3", 0.5]], "relaxed_in": "r²SCAN", "before_relaxation": {"source": "a measured one from the Crystallography Open Database", "space_group": "P6/mmm", "cell": {"a": 5.005, "c": 6.932}, "sites": [["Ce", "1a", 0, 0, 0], ["Ce", "1b", 0, 0, 0.5], ["Co", "2c", "1/3", "2/3", 0], ["Co", "6i", 0.5, 0, 0.287], ["B", "2d", "1/3", "2/3", 0.5]]}}, "values": {"formation_energy_eV_per_atom": -0.189, "energy_above_hull_meV_per_atom": 40, "cohesive_energy_eV_per_atom": 5.03, "band_gap_eV": 0.0, "states_at_fermi_level_per_eV_per_atom": 0.84, "unenhanced_sommerfeld_coefficient_mJ_per_K2_per_mol_of_atoms": 1.98, "density_g_per_cm3": 8.66, "volume_Å3_per_atom": 12.36, "magnetic_order": "ferrimagnetic", "kind_of_order_is_decided_in_this_method": true, "net_moment_μB_per_formula_unit": 3.24, "dimensions_of_bonding": 3, "is_polar": false, "nearest_neighbours_Å": {"Co–B": 2.03, "Co–Co": 2.43, "Ce–Co": 2.89}, "neighbours": {"Ce1": "18 Co (6 at 2.91 and 12 at 3.19 Å) and 2 Ce at 3.37 Å", "Ce2": "12 Co at 2.89 Å, 6 B at 2.91 Å and 2 Ce at 3.37 Å", "Co1": "9 Co (6 at 2.43 and 3 at 2.91 Å) and 3 Ce at 2.91 Å", "Co2": "2 B at 2.03 Å (92° apart), 6 Co (2 at 2.43 and 4 at 2.52 Å) and 4 Ce (2 at 2.89 and 2 at 3.19 Å) [1 more Co at 2.83 Å]", "B": "6 Co at 2.03 Å and 3 Ce at 2.91 Å [BCo₆Ce₃ tricapped trigonal prism]"}, "lowest_mixture_of_other_formulas": [{"formula": "Ce2Co5B2", "space_group": "P6_3/mmc", "share_of_atoms": 0.75, "formation_energy_eV_per_atom": -0.306, "structure_is_from": "the Materials Project"}, {"formula": "Co", "share_of_atoms": 0.25}], "energy_above_that_mixture_meV_per_atom": 40}, "measured": ["Measured at an unlisted temperature: a = 5.005 Å and c = 6.932 Å (Kristallografiya 18, 710, 1973; COD 1511023). The relaxed volume is 1.3% smaller. In the measured cell, the relaxed fractional coordinates put every atom within 0.02 Å of its measured place.", "The measured Curie temperature of its Co atoms is 291 K, by magnetic measurements, on a polycrystal (Gencer et al., Journal of Alloys and Compounds, 2008).", "Measured: saturation moment per atom 0.298 μB (CeCo4B type).", "Measured: saturation moment per atom 0.183 μB (CeCo4B type).", "Measured: volume 12.53 Å³/atom (diffraction)."], "notes_on_the_results": {"notes": ["The relaxed crystal is itself among the listed phases, one from the Materials Project, and the Materials Project or the COD lists a sample in its space group."]}, "run_times": {"relaxation_and_ground_state": ["r²SCAN single point, 20 runs (12 atoms): from 30 s (384 k-points, light settings) to 5.4 min (384 k-points, spin-polarised, light settings) on 4 vCPUs (AMD EPYC), summing to 37 min.", "r²SCAN single point, 60 runs (spin-polarised): from 27 s (12 atoms, 800 k-points) to 7.4 min (12 atoms, 384 k-points, light settings) on 16 vCPUs (AMD EPYC), summing to 2.7 h.", "r²SCAN single point, 2 runs (12 atoms, 384 k-points, spin-polarised, light settings): 4.5 to 5.7 min each on 32 vCPUs (AMD EPYC).", "r²SCAN relaxation, 4 runs (12 atoms, spin-polarised): from 49 s (384 k-points, 2 steps) to 5.6 min (384 k-points, 9 steps) on 16 vCPUs (AMD EPYC), summing to 9.5 min.", "r²SCAN single point, with its SCF unconverged (12 atoms, 384 k-points, spin-polarised, light settings): 9.9 min on 16 vCPUs (AMD EPYC).", "r²SCAN single point with band energies (12 atoms, 800 k-points, bands at 146 k-points, spin-polarised): 47 s on 16 vCPUs (AMD EPYC).", "Together these used 56 vCPU-hours."]}}